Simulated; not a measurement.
{"formula": "Sc3MoMn8", "space_group": "P1", "property": "relaxed structure and formation energy", "method": {"name": "r²SCAN", "program": "dft", "known_error": "On magnetic metals in our tests, it missed measured formation enthalpies by 0.08 eV per atom and volumes by 2% on average. Its competing phases and elements may have used any of our builds. Put on one zero, their energies agreed within 0.13 meV per atom in nine of ten, but about one magnetic run in fifty ended in another state."}, "notes": ["A learned potential took the relaxation's first steps, and DFT finished it. No distortion of lower symmetry was looked for, except any that an order of spins or orbitals brings, so the crystal may be unstable against one.", "The hull is built from a list of measured and predicted phases of these elements, in the same method. Most of those were relaxed by a learned potential and then loosely by DFT, which in a few left the potential's cell as it was.", "In our tests the cohesive energies of 22 transition metals missed by 0.4 eV per atom on average, and a compound carries its elements' errors in proportion.", "The states at the Fermi level are averaged over about 0.1 eV.", "A label such as Sc1 counts that element's sites, in the structure's order.", "The formation energy is relative to hcp Sc (ferromagnetic in r²SCAN, unlike the real metal; the moments lower that metal by about 40 meV per Sc atom), bcc Mo and antiferromagnetic δ-Mn (lower in r²SCAN than its usual form).", "Our list of phases has no other structure of this formula, so none was compared.", "r²SCAN can give a metal moments that are too large, or that the real one lacks, and can choose the wrong order.", "r²SCAN's large moments on Mn made several metals' volumes over 5% too large in our tests."], "structure": {"cell": {"a": 5.13, "b": 5.136, "c": 8.881, "alpha": 73.27, "beta": 89.33, "gamma": 60.26}, "sites": [["Sc", "1a", 0, 0, 0], ["Sc", "1a", 0.1257, 0.7515, 0.3792], ["Sc", "1a", 0.4945, 0.0215, 0.5168], ["Mo", "1a", 0.6118, 0.7988, 0.8794], ["Mn", "1a", 0.0526, 0.3882, 0.7101], ["Mn", "1a", 0.0549, 0.3723, 0.187], ["Mn", "1a", 0.0639, 0.8911, 0.6958], ["Mn", "1a", 0.3108, 0.39, 0.9438], ["Mn", "1a", 0.5603, 0.8865, 0.1915], ["Mn", "1a", 0.561, 0.404, 0.7016], ["Mn", "1a", 0.5679, 0.3933, 0.1788], ["Mn", "1a", 0.8072, 0.3895, 0.4449]], "relaxed_in": "r²SCAN", "before_relaxation": {"source": "a calculated one from the Alexandria database", "space_group": "R3m", "cell": {"a": 4.893, "c": 23.619}, "sites": [["Sc", "3a", 0, 0, 0], ["Sc", "3a", 0, 0, 0.1259], ["Sc", "3a", 0, 0, 0.5013], ["Mo", "3a", 0, 0, 0.6261], ["Mn", "3a", 0, 0, 0.313], ["Mn", "3a", 0, 0, 0.8132], ["Mn", "9b", 0.1664, 0.8336, 0.8981], ["Mn", "9b", 0.1673, 0.8327, 0.3949]]}}, "values": {"formation_energy_eV_per_atom": -0.047, "energy_above_hull_meV_per_atom": 62, "cohesive_energy_eV_per_atom": 3.68, "band_gap_eV": 0.0, "states_at_fermi_level_per_eV_per_atom": 0.78, "unenhanced_sommerfeld_coefficient_mJ_per_K2_per_mol_of_atoms": 1.84, "density_g_per_cm3": 5.79, "volume_Å3_per_atom": 16.01, "magnetic_order": "antiferromagnetic", "kind_of_order_is_decided_in_this_method": true, "net_moment_μB_per_formula_unit": 0.0, "dimensions_of_bonding": 3, "is_polar": true, "nearest_neighbours_Å": {"Mn–Mn": 2.45, "Mo–Mn": 2.87, "Sc–Mn": 2.87}, "neighbours": {"Sc1": "12 Mn at 2.87 to 3.06 Å, 3 Mo (1 at 2.99, 1 at 3.07 and 1 at 3.37 Å) and 1 Sc at 3.19 Å", "Sc2": "12 Mn at 2.97 to 3.13 Å and 4 Sc at 3.08 to 3.26 Å", "Sc3": "12 Mn at 2.94 to 3.19 Å, 1 Mo at 3.05 Å and 3 Sc (1 at 3.08, 1 at 3.21 and 1 at 3.26 Å)", "Mo": "12 Mn at 2.87 to 3.10 Å and 4 Sc at 2.99 to 3.37 Å", "Mn1, Mn3 and Mn6": "6 Mn at 2.48 to 2.68 Å, 4 Sc at 2.87 to 3.13 Å and 2 Mo at 2.92 to 3.02 Å [icosahedron]", "Mn2, Mn5 and Mn7": "6 Mn at 2.45 to 2.69 Å, 5 Sc at 2.97 to 3.19 Å and 1 Mo at 2.92 to 3.03 Å [icosahedron]", "Mn4": "6 Mn at 2.48 to 2.58 Å, 3 Mo (1 at 2.87, 1 at 3.08 and 1 at 3.10 Å) and 3 Sc (1 at 2.92, 1 at 3.03 and 1 at 3.06 Å) [icosahedron]", "Mn8": "6 Mn at 2.59 to 2.68 Å and 6 Sc at 2.97 to 3.09 Å [icosahedron]"}, "lowest_mixture_of_other_formulas": [{"formula": "ScMn2", "space_group": "Fd-3m", "share_of_atoms": 0.477, "formation_energy_eV_per_atom": -0.138, "structure_is_by_analogy": true}, {"formula": "Sc6Mn23", "space_group": "Fm-3m", "share_of_atoms": 0.439, "formation_energy_eV_per_atom": -0.098, "structure_is_by_analogy": true}, {"formula": "Mo", "share_of_atoms": 0.083}], "energy_above_that_mixture_meV_per_atom": 62}, "notes_on_the_results": {"notes": ["The crystal's relaxation began in space group R3m with 12 atoms in the primitive cell, and didn't keep that symmetry."]}, "run_times": {"relaxation_and_ground_state": ["The learned potential PET-OMat, first guess at the structure, which DFT may not use (12 atoms): 8 s on 4 vCPUs (AMD EPYC).", "r²SCAN single point, 5 runs (12 atoms, spin-polarised): from 61 s (196 k-points, light settings) to 3.2 min (64 k-points) on 4 vCPUs (AMD EPYC), summing to 8.7 min.", "r²SCAN relaxation, 20 runs (spin-polarised): from 19 s (12 atoms, 196 k-points, 4 steps) to 4.8 min (24 atoms, 120 k-points, 7 steps) on 16 vCPUs, summing to 26 min.", "r²SCAN single point, 20 runs (12 atoms): from 12 s (49 k-points, spin-polarised) to 48 s (256 k-points, spin-polarised, light settings) on 4 vCPUs (AMD EPYC), summing to 9.7 min.", "r²SCAN single point, 56 runs (spin-polarised): from 9 s (12 atoms, 242 k-points, light settings) to 2.1 min (24 atoms, 240 k-points) on 16 vCPUs (AMD EPYC), summing to 29 min.", "r²SCAN single point with band energies, 2 runs (24 atoms, 240 k-points, spin-polarised): 3.4 min (bands at 171 k-points) and 4.0 min (bands at 172 k-points) on 16 vCPUs (AMD EPYC).", "Together these used 18 vCPU-hours."]}}